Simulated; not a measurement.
{"fragment": "HCO", "formula": "CHO", "face": "CoAl(110)", "about": "Part of a network of reactions for the thermal atomic layer deposition of CoAl on itself. The slab was cut from the crystal at rev-vdW-DF2's lattice (a = 2.839 Å), and is 6.2 Å thick, with its lowest 50% of atoms held and Al and Co outermost. It's the face that NiAl and RhAl have lowest in rev-vdW-DF2, and its surface energy is 5% above that of CoAl's own lowest, (210), at the middle of the film's range of chemical potentials. In rev-vdW-DF2's tests of this slab with Cl, CO and an adatom, a finer k-mesh than the energies' moved an energy of adsorption by up to 0.02 eV (0.8%), a wider cell (where the site was the same) by 0.006 eV (0.3%), and more held layers by 0.04 eV (1.9%), where the percentages are of those energies' mean size. The clean slab has no moment in rev-vdW-DF2, but r²SCAN+rVV10 has a magnetic state that is 41 meV an atom lower, which isn't used.", "method": "Plane-wave PAW DFT. rev-vdW-DF2 made the structures and vibrations, from starts that learned potentials proposed, and r²SCAN+rVV10, optB88-vdW and RPBE are single points on those structures. optB88-vdW is close kin to rev-vdW-DF2, so their agreement shows little, and RPBE has no dispersion, so it binds large fragments too weakly. A star marks what is adsorbed. Each fragment is alone in its cell on a clean face, where a film that grows is crowded and rough. Energies are electronic, with no zero-point energy unless they say so. The slab is Al32Co32, with its lowest 32 atoms held, in a cell of 0.91 nm² by 22.5 Å, with a dipole correction. Its k-mesh is 2×2 shifted for structures and 3×3 shifted for energies, which are extrapolated from a Gaussian smearing of 0.2 eV. Each energy had a search for lower electronic states. rev-vdW-DF2's also tested for a magnet, and the other methods have spin only where it found one. Free molecules and solids were relaxed in rev-vdW-DF2 too, in cells and meshes of their own, and each method has one cutoff for them and the slab. Atoms count as bonded within 1.22 times the sum of their covalent radii plus 0.1 Å, and hollows of different stacking aren't told apart. Wavenumbers are with the slab held still, so by the reduced mass the stretch of a bond to one of its atoms is too low, by up to about half where that atom is much the lighter.", "search": "The learned potential PET-MAD relaxed 40 starts, which were made by docking it at random sites. It then tried 16 changes to the lowest. Another learned potential relaxed 96 more starts. DFT relaxed 3 of the proposed structures.", "known_errors": ["Against 9 binding energies of H, O and small molecules on Ru, Rh and Ir, derived from measurements, the mean absolute error was 0.33 eV (29% of the mean size) in rev-vdW-DF2, 0.49 (43%) in r²SCAN+rVV10, 0.33 (29%) in optB88-vdW and 0.29 (25%) in RPBE. In rev-vdW-DF2, all of them were too strong. RPBE's error is mostly that of NH₃ and two alkanes, which it binds too weakly or not at all. In rev-vdW-DF2, 7 differences between them of over 0.2 eV (0.61 on average) were 25% off, and 100% had the right sign. So rev-vdW-DF2 missed our pass mark (0.2 eV and 25%, with differences under 50% off and 85% right in sign). Trends between faces are barely tested. No measured case had a halogen, a precursor or a large ligand, or was on Mo or a compound.", "A random 75 early fragments were searched again, about three times as hard and from another seed. In rev-vdW-DF2 that found a state over 0.1 eV lower (3% of a mean formation energy) in 6 of them, by at most 0.8 eV. The larger ones among them had had about 50 to 65 starts on PET-MAD, where later ones have 112."], "first_starts_that_became_something_else_on_PET-MAD": {"CO* + H*": 7}, "formation_energy_eV": {"reaction": "CH4(g) + H2O(g) → HCO* + 2.5 H2(g)", "rev-vdW-DF2": 0.85, "r²SCAN+rVV10": 0.87, "optB88-vdW": 0.82, "RPBE": 1.6, "range": "0.78 eV, 75% of their mean size (0.05 eV without RPBE)", "signs": "agree"}, "in_rev-vdW-DF2": {"bonded": "C to 2 Al and 2 Co; O to 1 Al and 1 Co", "bonds_to_the_slab_Å": {"C1–Co(s)": [1.87, 2.08], "C1–Al(s)": [2.48, 2.55], "O3–Al(s)": [1.9], "O3–Co(s)": [2.04]}, "own_bonds_Å": {"C1–H2": 1.11, "C1–O3": 1.37}, "bader_charge_e": -1.09, "bader_charges_e": {"C1": 0.07, "H2": 0.05, "O3": -1.22}, "work_function_eV": {"clean": 5.0, "with_it": 4.9}, "d_band_centre_of_the_bonded_atoms_when_clean_eV": -0.72, "largest_move_of_a_slab_atom_Å": 0.18, "wavenumbers_cm-1": "216 231 329 402 553 765 1015 1236 2900", "poses_and_their_eV_above_it_on_the_structures_mesh": [["C to 2 Al and 2 Co; O to 1 Al and 1 Co", 0.0], ["C to 1 Al and 1 Co; O to 1 Al", 0.28], ["C to 1 Co; O to 1 Co", 0.36]], "structure_Å": "C1 0.00 0.00 1.31; H2 0.51 -0.36 2.23; O3 -0.41 1.30 1.47; Al(s) -1.67 1.46 0.06; Al(s) 1.82 -1.01 -0.05; Co(s) 0.90 1.24 -0.10; Co(s) -0.66 -0.95 -0.16"}, "run_times": ["a search for a fragment's poses with the learned potential PET-MAD (67 atoms): 162 s on 16 vCPUs (AMD EPYC).", "relaxations with a learned potential, and not DFT (67 atoms): 10 s on one shared H100.", "rev-vdW-DF2 relaxation of a slab, 4 runs (64 to 67 atoms): 17 to 72 s each on 16 vCPUs (AMD EPYC).", "rev-vdW-DF2 single point on a slab, with a search for lower electronic states, 3 runs (64 to 67 atoms): 11 to 414 s each on 16 vCPUs (AMD EPYC).", "r²SCAN+rVV10 single point on a slab, with a search for lower electronic states, 2 runs (64 to 67 atoms): 62 to 116 s each on 16 vCPUs (AMD EPYC).", "optB88-vdW single point on a slab, with a search for lower electronic states, 2 runs (64 to 67 atoms): 23 to 36 s each on 16 vCPUs (AMD EPYC).", "RPBE single point on a slab, with a search for lower electronic states, 2 runs (64 to 67 atoms): 15 to 33 s each on 16 vCPUs (AMD EPYC).", "rev-vdW-DF2 force constants of an adsorbate by finite differences in the DFT code (67 atoms): 242 s on 16 vCPUs (AMD EPYC)."]}